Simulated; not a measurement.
{"formula": "MgCoZn12", "space_group": "C2/m", "property": "relaxed structure and formation energy", "method": {"name": "r²SCAN", "program": "dft", "known_error": "On alloys and other crystals with few anions or none in our tests, it missed measured formation enthalpies by 0.05 eV per atom and volumes by 1.5% on average. Its competing phases and elements may have used any of our builds. Put on one zero, their energies agreed within 0.13 meV per atom in nine of ten, but about one magnetic run in fifty ended in another state."}, "notes": ["A learned potential took the relaxation's first steps, and DFT finished it. No distortion of lower symmetry was looked for, except any that an order of spins or orbitals brings, so the crystal may be unstable against one.", "The hull is built from a list of measured and predicted phases of these elements, in the same method. Most of those were relaxed by a learned potential and then loosely by DFT, which in a few left the potential's cell as it was.", "In our tests the cohesive energies of 22 transition metals missed by 0.4 eV per atom on average, and a compound carries its elements' errors in proportion.", "The states at the Fermi level are averaged over about 0.1 eV.", "A label such as Zn1 counts that element's sites, in the structure's order.", "The formation energy is relative to hcp Mg, ferromagnetic fcc Co (lower in r²SCAN than its usual form) and hcp Zn.", "Our list of phases has no other structure of this formula, so none was compared.", "r²SCAN puts the magnetic metals Cr, Fe and Co too low in energy beside many of their compounds, so one that has been made can seem unstable, most of all where that element is among its competing phases. In our tests, the formation energies of CoSb, Co₂P, Zr₂Co, HfCo₂, FeGe, FeSi and Cr₃Si lay about 0.1 to 0.2 eV per atom above measured ones, but those of Pt's alloys with Cr or Fe (CrPt₃, FePt, FePt₃ and Fe₃Pt) lay about as far below."], "structure": {"cell": {"a": 10.662, "b": 7.154, "c": 5.378, "beta": 103.56}, "sites": [["Mg", "2a", 0, 0, 0], ["Co", "2c", 0, 0, 0.5], ["Zn", "4i", 0.2234, 0, 0.3873], ["Zn", "4i", 0.384, 0, 0.0523], ["Zn", "8j", 0.0753, 0.3051, 0.3326], ["Zn", "8j", 0.1798, 0.1846, 0.7907]], "relaxed_in": "r²SCAN", "before_relaxation": {"source": "a calculated one, made by putting other elements into a structure from the Materials Project or the Crystallography Open Database and relaxing it with the learned potential PET-OMat", "space_group": "C2/m", "cell": {"a": 10.767, "b": 7.274, "c": 5.48, "beta": 103.08}, "sites": [["Mg", "2a", 0, 0, 0], ["Co", "2c", 0, 0, 0.5], ["Zn", "4i", 0.2238, 0, 0.3863], ["Zn", "4i", 0.384, 0, 0.0522], ["Zn", "8j", 0.0757, 0.3045, 0.3333], ["Zn", "8j", 0.18, 0.1844, 0.7893]]}}, "values": {"formation_energy_eV_per_atom": -0.041, "energy_above_hull_meV_per_atom": 35, "cohesive_energy_eV_per_atom": 1.76, "band_gap_eV": 0.0, "states_at_fermi_level_per_eV_per_atom": 0.24, "unenhanced_sommerfeld_coefficient_mJ_per_K2_per_mol_of_atoms": 0.57, "density_g_per_cm3": 7.23, "volume_Å3_per_atom": 14.24, "magnetic_order": "none", "dimensions_of_bonding": 3, "is_polar": false, "nearest_neighbours_Å": {"Co–Zn": 2.54, "Zn–Zn": 2.56, "Mg–Co": 2.69}, "neighbours": {"Mg": "2 Co at 2.69 Å and 10 Zn (6 at 2.77 and 4 at 2.82 Å) [distorted icosahedron]", "Co": "10 Zn (4 at 2.54, 4 at 2.56 and 2 at 2.59 Å) and 2 Mg at 2.69 Å [icosahedron]", "Zn1": "1 Co at 2.59 Å, 9 Zn at 2.67 to 2.76 Å and 1 Mg at 2.77 Å", "Zn2": "10 Zn at 2.56 to 2.76 Å", "Zn3": "1 Co at 2.56 Å, 9 Zn at 2.60 to 2.84 Å and 1 Mg at 2.82 Å", "Zn4": "1 Co at 2.54 Å, 9 Zn at 2.56 to 2.84 Å and 1 Mg at 2.77 Å"}, "lowest_mixture_of_other_formulas": [{"formula": "CoZn13", "space_group": "C2/m", "share_of_atoms": 0.447, "formation_energy_eV_per_atom": -0.047, "structure_is_from": "the Materials Project"}, {"formula": "Co7Zn53", "space_group": "P2", "share_of_atoms": 0.338, "formation_energy_eV_per_atom": -0.059, "structure_is_from": "the Materials Project"}, {"formula": "MgZn2", "space_group": "P6_3/mmc", "share_of_atoms": 0.214, "formation_energy_eV_per_atom": -0.165, "structure_is_from": "the Materials Project"}], "energy_above_that_mixture_meV_per_atom": 35}, "notes_on_the_results": {"notes": ["No lower state came from starting with parallel or opposed spins. The first, coarse run had moments, which died in the relaxation."]}, "run_times": {"relaxation_and_ground_state": ["The learned potential PET-OMat, first guess at the structure, which DFT may not use (14 atoms): 11 s on 4 vCPUs (AMD EPYC).", "r²SCAN single point, 4 runs (14 atoms): from 11 s (192 k-points, light settings) to 18 s (50 k-points, spin-polarised) on 4 vCPUs (AMD EPYC), summing to 53 s.", "r²SCAN single point, 9 runs: from 7 s (14 atoms, 180 k-points, spin-polarised, light settings) to 37 s (28 atoms, 126 k-points, spin-polarised, light settings) on 16 vCPUs (AMD EPYC), summing to 2.6 min.", "r²SCAN relaxation, 3 runs (14 atoms): from 24 s to 27 s (both of those: 192 k-points, spin-polarised, 6 steps) on 16 vCPUs (AMD EPYC), summing to 76 s.", "r²SCAN single point with band energies (14 atoms, 216 k-points, bands at 297 k-points): 21 s on 16 vCPUs (AMD EPYC).", "Together these used 71 vCPU-minutes."]}}